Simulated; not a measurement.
{"property": "binding energies and charge levels of a defect pair", "host": "monoclinic ZrO₂", "formula": "ZrO2", "space_group": "P2_1/c", "defect": "Hf on a site of Zr next to a vacancy of Zr", "symbol": "Hf_Zr–v_Zr", "method": "The defects' values and the gaps are calculated by DFT, and not measured. The main ones are the hybrid HSE06's, with PBE0's and r²SCAN's beside them where those were obtained. The program is the DFT code, a plane-wave PAW code, at 420 eV, with one mean-value k-point in each supercell. In every functional the cell is held at r²SCAN's lattice, and the host's sites and the distances between them are r²SCAN's. At each charge r²SCAN relaxed many starts in the small cell (sites, bonds made or broken, spins and random moves), and the best of those in the main cell. HSE06 then relaxed the best few at the charges that might be stable, with further starts where a carrier might settle on one atom. PBE0, whose gap is wider, relaxed HSE06's lowest states again. Charged cells have Kumagai and Oba's correction (Phys. Rev. B 89, 195205), by our own code, with the static permittivity. Band edges are the perfect crystal's in the same functional, a hybrid's from a coarse mesh plus r²SCAN's change to a fine one, and they aren't shifted to the measured gap. As a check of the size, r²SCAN's lowest structures were relaxed again in the large cell. There is no spin–orbit coupling, dispersion term or vibrational energy. Each run's spin is collinear and fixed. Open shells with no net spin were tried only on dangling bonds in a covalent crystal, or where some moments had turned over by themselves. Holes on separate anions were mostly tried only with parallel spins, so their net spin is undecided.", "known_error": "Against 60 measured levels of pairs, most of them in Si and none a deep one in an oxide, this method's HSE06 missed by 0.09 eV on average and by at most 0.42, so close levels or spins may be in the wrong order, and 14 of the 60 came out metastable or at or beyond a band's edge. Against 18 measured binding energies HSE06 missed by 0.21 eV on average and by at most 0.74, nearly always binding too strongly. Other functionals' values weren't checked against measurements. Levels in wide-gap oxides and nitrides are probably less sure, since they move with the share of exact exchange. The large cell moved about 95% of r²SCAN's levels and bindings by 0.09 eV or less, though it tends to move a layered host's further. Searching 61 defects again, with three times the random moves, found a lower state in HSE06 for 5 of them, by 0.2 to 0.5 eV, and at 7 of 183 stable charges.", "definitions": "The two parts are nearest neighbours of their kinds of site, and an interstitial lies beside its partner or on an atom beside it. A binding energy is the separate parts' energy less the pair's, so it's positive where they attract. At a fixed charge the parts share it in the cheapest way that their counted states allow, which may leave a hole (h⁺) or an electron (e⁻) to the crystal. At a given Fermi level each has its own stable charge, and electrons come and go at that level. A neutral defect is the lowest of its neutral state and its charged ones with their carriers given to the crystal, at the band's edge or self-trapped. Each charge has the lowest sites, shape and spin that were found for it, so a level may join states on unlike sites. Levels are thermodynamic. Stable charges, structures and unlabelled values are HSE06's. A level at or just beyond an edge is of a localised state, and may lie inside the real gap, above all where HSE06's is too narrow. Another functional's values are for the same charges, from its own valence band, and may lie outside its own gap. They're left out where no such state was obtained in it, or its lowest isn't counted. A state isn't counted if a carrier has over 30% of its weight spread on the far half of the atoms, so shallow, hydrogen-like levels are missing, and such a donor or acceptor shows as charged across the gap. Nor is one in which the host breaks down at an extreme charge, by joining its anions with more holes than the parts bring or by further atoms leaving their sites, though most that have a milder charge's shape do count, as do most pairs with v_O at +2. Such states weren't searched in full. A state's energy is its cell's less the perfect cell's, with its electrons exchanged at the valence band's top and no reservoir for its atoms. Its nearest atoms are in Å from its middle. An atom's moment is the spin in its share of the cell, which can be a neighbour's dangling bond's. A small v is a vacancy.", "notes_with_values_in_HSE06_unless_they_name_another_method": ["Some of these results are doubtful; see the notes after them."], "band_gap_eV": {"HSE06": 5.21, "PBE0": 5.97, "r2SCAN": 4.16}, "binding_energies": {"at_fixed_charge": [{"reaction": "Hf_Zr(0) + v_Zr(0) → Hf_Zr–v_Zr(0)", "binding_eV": {"HSE06": 0.01, "PBE0": 0.01, "r2SCAN": 0.02, "r2SCAN_in_the_large_cell": 0.02}}, {"reaction": "Hf_Zr(0) + v_Zr(-1) → Hf_Zr–v_Zr(-1)", "binding_eV": {"HSE06": 0.02, "PBE0": 0.02, "r2SCAN": 0.03, "r2SCAN_in_the_large_cell": 0.02}}, {"reaction": "Hf_Zr(0) + v_Zr(-4) → Hf_Zr–v_Zr(-4)", "binding_eV": {"HSE06": 0.08, "PBE0": 0.08, "r2SCAN": 0.08, "r2SCAN_in_the_large_cell": 0.02}}], "by_fermi_level_in_HSE06": [{"fermi_level": "the host's own trapped hole's", "reaction": "Hf_Zr(0) + v_Zr(0) → Hf_Zr–v_Zr(0)", "binding_eV": {"HSE06": 0.01}}, {"fermi_level": "mid-gap", "reaction": "Hf_Zr(0) + v_Zr(-4) → Hf_Zr–v_Zr(-4)", "binding_eV": {"HSE06": 0.08}}, {"fermi_level": "the conduction band's bottom", "reaction": "Hf_Zr(0) + v_Zr(-4) → Hf_Zr–v_Zr(-4)", "binding_eV": {"HSE06": 0.08}}], "between_neutral_defects_in_HSE06": {"binding_eV": {"HSE06": 0.01}, "with_their_carriers_in_the_crystal": []}, "further_apart_in_r2SCAN": {"charge": -4, "about": "Some pairings beyond nearest neighbours, on the nearest pair's kinds of site, each relaxed once at its spin, with no search. A negative energy means that it's bound more strongly.", "pairings": [{"sites_apart_Å": 4.56, "energy_above_the_nearest_pair_eV": {"r2SCAN": 0.09}}]}}, "stable_charges_in_HSE06": [0, -1, -4], "charge_transition_levels": [{"transition": "(0/-1)", "above_valence_band_eV": {"HSE06": 1.95, "PBE0": 2.33, "r2SCAN": 1.12, "r2SCAN_in_the_large_cell": 1.1}, "below_conduction_band_in_HSE06_eV": 3.26}, {"transition": "(-1/-4)", "above_valence_band_eV": {"HSE06": 2.0, "PBE0": 2.39, "r2SCAN": 1.23, "r2SCAN_in_the_large_cell": 1.25}, "below_conduction_band_in_HSE06_eV": 3.21}], "levels_of_metastable_charges_between": [{"transition": "(-1/-2)", "above_valence_band_eV": {"HSE06": 2.11, "r2SCAN": 1.36}, "below_conduction_band_in_HSE06_eV": 3.1}, {"transition": "(-2/-3)", "above_valence_band_eV": {"HSE06": 2.24, "r2SCAN": 1.29}, "below_conduction_band_in_HSE06_eV": 2.96}, {"transition": "(-3/-4)", "above_valence_band_eV": {"HSE06": 1.66, "r2SCAN": 1.05}, "below_conduction_band_in_HSE06_eV": 3.55}], "parts_alone": {"Hf_Zr": {"stable_charges_in_HSE06": [0], "charge_transition_levels": []}, "v_Zr": {"stable_charges_in_HSE06": [0, -1, -4], "charge_transition_levels": [{"transition": "(0/-1)", "above_valence_band_eV": {"HSE06": 1.96, "PBE0": 2.34, "r2SCAN": 1.13, "r2SCAN_in_the_large_cell": 1.1}, "below_conduction_band_in_HSE06_eV": 3.24}, {"transition": "(-1/-4)", "above_valence_band_eV": {"HSE06": 2.02, "PBE0": 2.41, "r2SCAN": 1.25, "r2SCAN_in_the_large_cell": 1.24}, "below_conduction_band_in_HSE06_eV": 3.19}], "levels_of_metastable_charges_between": [{"transition": "(-1/-2)", "above_valence_band_eV": {"HSE06": 2.06, "PBE0": 2.45, "r2SCAN": 1.31, "r2SCAN_in_the_large_cell": 1.33}, "below_conduction_band_in_HSE06_eV": 3.15}, {"transition": "(-2/-3)", "above_valence_band_eV": {"HSE06": 2.27, "PBE0": 2.65, "r2SCAN": 1.39, "r2SCAN_in_the_large_cell": 1.36}, "below_conduction_band_in_HSE06_eV": 2.93}, {"transition": "(-3/-4)", "above_valence_band_eV": {"HSE06": 1.73, "PBE0": 2.12, "r2SCAN": 1.05, "r2SCAN_in_the_large_cell": 1.04}, "below_conduction_band_in_HSE06_eV": 3.48}]}}, "states": [{"method": "HSE06", "charge": 0, "stable_for_fermi_levels_eV": [0.0, 1.95], "net_spin_μB": 0, "structure": "One O lies between the sites, with 2 O at 1.40 to 1.42 Å and 1 Zr at 2.67 Å. One Hf lies on a 7-fold site of Zr, with 7 O at 2.04 to 2.29 Å. A 3-fold site of O is empty, 1.69 Å from the O and 4.03 Å from the Hf. A 7-fold site of Zr is empty, 1.04 Å from the O and 4.04 Å from the Hf. The two empty sites are 2.07 Å apart. Those two atoms are 3.16 Å apart.", "energy_eV": {"HSE06": -7334.846}, "of_which_Kumagai_Oba_correction_eV": 0, "nearest_atoms": ["O 0.49 0.11 -0.25", "Hf -1.59 -2.18 0.43", "O 0.16 -0.96 0.59", "O 0.50 -0.36 -1.60", "O -0.33 -3.63 -0.27", "O -3.08 -3.26 1.44", "O -0.71 -2.74 2.26", "O -2.19 -0.65 -0.93", "O -2.65 -3.19 -1.19", "O -2.31 2.04 -1.04", "Zr -1.12 0.87 -2.24", "Zr -1.60 3.28 0.61", "O -2.61 -0.57 1.70", "O 2.19 2.10 1.59", "O 3.14 -0.77 -1.12", "O 2.64 -0.68 1.82", "O 2.66 2.18 -1.24", "O -0.70 2.34 2.24", "O 0.15 2.33 -2.78", "O 0.22 4.13 0.71"], "next_state_found": {"method": "HSE06", "higher_by_eV": {"HSE06": 0.02}, "net_spin_μB": 0, "structure": "One Hf lies on a 7-fold site of Zr, with 7 O at 2.10 to 2.23 Å. One O lies between the sites, with 2 O at 1.40 to 1.42 Å and 1 Zr at 2.67 Å. A 7-fold site of Zr is empty, 3.49 Å from the Hf and 1.04 Å from the O. A 3-fold site of O is empty, 4.67 Å from the Hf and 1.70 Å from the O. The two empty sites are 2.07 Å apart. Those two atoms are 3.30 Å apart."}}, {"method": "HSE06", "charge": -1, "stable_for_fermi_levels_eV": [1.95, 2.0], "net_spin_μB": 1, "structure": "One O lies between the sites, with 1 O at 1.30 Å and 1 Zr at 2.75 Å. One Hf lies on a 7-fold site of Zr, with 7 O at 2.03 to 2.27 Å. A 3-fold site of O is empty, 1.33 Å from the O and 4.06 Å from the Hf. A 7-fold site of Zr is empty, 1.40 Å from the O and 4.07 Å from the Hf. The two empty sites are 2.07 Å apart. Those two atoms are 3.11 Å apart. Its largest moments, in μB, are 0.63 on O and 0.33 on O.", "energy_eV": {"HSE06": -7332.896}, "of_which_Kumagai_Oba_correction_eV": 0.249, "nearest_atoms": ["O 0.16 0.35 0.18", "Hf -1.50 -2.28 0.29", "O 0.17 -0.89 0.56", "O -0.19 -3.65 -0.42", "O -2.97 -3.34 1.30", "O -0.59 -2.83 2.12", "O -2.05 -0.77 -1.10", "O -2.54 -3.28 -1.32", "O -2.19 1.95 -1.15", "Zr -0.86 0.71 -2.35", "Zr -1.48 3.17 0.46", "O -2.48 -0.65 1.55", "O 0.78 -0.29 -2.23", "O 2.32 2.03 1.47", "O 2.73 -0.76 1.69", "O 3.30 -0.84 -1.25", "O 2.78 2.11 -1.38", "O -0.61 2.32 2.18", "O 0.23 2.37 -2.93", "O 0.36 4.02 0.55"], "next_state_found": {"method": "HSE06", "higher_by_eV": {"HSE06": 0.04}, "net_spin_μB": 1, "structure": "One O lies between the sites, with 1 O at 1.30 Å and 1 Zr at 2.75 Å. One Hf lies on a 7-fold site of Zr, with 7 O at 2.04 to 2.31 Å. A 7-fold site of Zr is empty, 1.40 Å from the O and 3.36 Å from the Hf. A 3-fold site of O is empty, 1.32 Å from the O and 5.37 Å from the Hf. The two empty sites are 2.07 Å apart. Those two atoms are 4.33 Å apart. Its largest moments, in μB, are 0.63 on O and 0.33 on O."}}, {"method": "HSE06", "charge": -2, "stable_for_fermi_levels_eV": null, "net_spin_μB": 0, "structure": "One O lies between the sites, with 1 O at 1.43 Å and 2 Zr at 2.26 to 2.37 Å. One Hf lies on a 7-fold site of Zr, with 6 O at 2.02 to 2.23 Å. A 7-fold site of Zr is empty, 2.19 Å from the O and 3.53 Å from the Hf. A 3-fold site of O is empty, 1.43 Å from the O and 2.32 Å from the Hf. The two empty sites are 2.05 Å apart. Those two atoms are 3.51 Å apart.", "energy_eV": {"HSE06": -7330.79}, "of_which_Kumagai_Oba_correction_eV": 0.646}, {"method": "HSE06", "charge": -3, "stable_for_fermi_levels_eV": null, "net_spin_μB": 1, "structure": "One Hf lies on a 7-fold site of Zr, with 7 O at 2.04 to 2.30 Å. A 7-fold site of Zr is empty, 4.06 Å from the Hf. Its largest moments, in μB, are 0.78 on O and 0.21 on O.", "energy_eV": {"HSE06": -7328.546}, "of_which_Kumagai_Oba_correction_eV": 1.296}, {"method": "HSE06", "charge": -4, "stable_for_fermi_levels_eV": [2.0, 5.21], "net_spin_μB": 0, "structure": "One Hf lies on a 7-fold site of Zr, with 7 O at 2.05 to 2.28 Å. A 7-fold site of Zr is empty, 4.06 Å from the Hf.", "energy_eV": {"HSE06": -7326.889}, "of_which_Kumagai_Oba_correction_eV": 1.918, "nearest_atoms": ["Hf 0.23 -1.53 -1.31", "O 1.03 -0.19 0.01", "O -0.99 -3.02 -0.58", "O -1.49 -0.45 -1.63", "O 1.77 -2.64 -2.29", "O -1.43 3.20 2.06", "O -0.55 -2.20 -3.23", "O -2.08 0.36 0.98", "O 1.34 -2.64 0.35", "O 1.29 0.04 -2.57", "O -0.98 2.24 -0.84", "O 0.54 -0.09 2.88", "O 1.56 2.79 0.16", "O 1.07 2.71 3.10"], "next_state_found": {"method": "HSE06", "higher_by_eV": {"HSE06": 0.07}, "net_spin_μB": 0, "structure": "One Hf lies on a 7-fold site of Zr, with 7 O at 1.95 to 2.39 Å. A 7-fold site of Zr is empty, 3.18 Å from the Hf."}}, {"method": "HSE06", "charge": -5, "stable_for_fermi_levels_eV": null, "net_spin_μB": 1, "structure": "One Zr lies between the sites, with 6 O at 1.93 to 2.48 Å. One Hf lies on a 7-fold site of Zr, with 7 O at 2.06 to 2.20 Å. A 7-fold site of Zr is empty, 1.50 Å from the Zr and 4.10 Å from the Hf. A 7-fold site of Zr is empty, 2.60 Å from the Zr and 5.28 Å from the Hf. The two empty sites are 3.44 Å apart. Those two atoms are 3.42 Å apart. Its largest moments, in μB, are 0.34 on Zr and 0.28 on Zr.", "energy_eV": {"HSE06": -7320.282}, "of_which_Kumagai_Oba_correction_eV": 2.724}], "search": {"charges_tried": [-6, -5, -4, -3, -2, -1, 0, 1, 2], "r2SCAN_relaxations_in_the_small_cell": 562, "r2SCAN_relaxations_in_the_main_cell": 80, "HSE06_relaxations": 56}, "host_crystal": {"lattice": "relaxed in r²SCAN", "primitive_cell_Å": ["5.1540 0.0000 -0.0098", "0.0000 5.2256 0.0000", "-0.8618 0.0000 5.2606"], "atoms_Å": ["Zr 0.9036 0.2201 1.5249", "Zr 3.3885 5.0055 3.7259", "Zr 3.8195 2.8328 1.0956", "Zr 0.4727 2.3927 4.1552", "O -0.1904 3.8812 2.7459", "O 4.4826 1.3444 2.5049", "O 4.0516 1.2684 5.1352", "O 0.2405 3.9572 0.1156", "O 1.6574 0.8734 3.4432", "O 2.6348 4.3522 1.8076", "O 2.2039 3.4861 4.4379", "O 2.0883 1.7394 0.8129"], "static_permittivity_in_r2SCAN_xx_yy_zz": [22.5, 21.0, 16.8], "supercells": {"small": {"atoms": 72, "nearest_image_Å": 9.6}, "main": {"atoms": 144, "nearest_image_Å": 12.5, "matrix": [[-1, -2, -1], [1, -2, 1], [-2, 1, 1]], "k_point": [0.23, -0.23, 0.208]}, "large": {"atoms": 288, "nearest_image_Å": 16}}}, "notes_on_the_results": {"notes_with_values_in_HSE06_unless_they_name_another_method": ["Hf_Zr–v_Zr(0) has more of the host's atoms off their sites than at -4, so its further carriers may be held by the rearranged host as much as by the defect.", "Hf_Zr–v_Zr(-1) has more of the host's atoms off their sites than at -4, so its further carriers may be held by the rearranged host as much as by the defect.", "In r²SCAN, at some Fermi levels, the atoms of Hf_Zr–v_Zr are lower as another defect of charge +1, which isn't counted. There: One O lies 0.82 Å from a 7-fold site of Zr, with 2 O at 1.30 to 1.40 Å. One Hf lies on a 7-fold site of Zr, with 6 O at 2.01 to 2.17 Å. A 3-fold site of O is empty, 1.87 Å from the O and 2.30 Å from the Hf. Those two atoms are 4.09 Å apart. Its largest moments, in μB, are 0.40 on O and 0.39 on O.", "Hf_Zr–v_Zr(+1) has a state in which atoms of the host have joined or left their sites to take the further holes, which isn't counted. It would lie under the less positive charges for a Fermi level below 0.75 eV.", "Hf_Zr–v_Zr(+2) has a state in which atoms of the host have joined or left their sites to take the further holes, which isn't counted. It would lie under the less positive charges for a Fermi level below 0.29 eV.", "v_Zr(0) has more of the host's atoms off their sites than at -4, so its further carriers may be held by the rearranged host as much as by the defect.", "v_Zr(-1) has more of the host's atoms off their sites than at -4, so its further carriers may be held by the rearranged host as much as by the defect.", "In r²SCAN, at some Fermi levels, the atoms of v_Zr are lower as another defect of charge +1, which isn't counted. There: One O lies 0.83 Å from a 7-fold site of Zr, with 2 O at 1.31 to 1.40 Å. A 3-fold site of O is empty, 1.84 Å from the O. Its largest moments, in μB, are 0.40 on O, 0.39 on O and 0.10 on O.", "v_Zr(+1) has a state in which atoms of the host have joined or left their sites to take the further holes, which isn't counted. It would lie under the less positive charges for a Fermi level below 0.80 eV.", "v_Zr(+2) has a state in which atoms of the host have joined or left their sites to take the further holes, which isn't counted. It would lie under the less positive charges for a Fermi level below 0.60 eV.", "In HSE06 the host traps a hole by itself, 0.17 eV from the band's edge, so a further one that a defect holds no more than 0.05 eV deeper isn't counted."]}, "run_times": ["search of many r²SCAN relaxations, four at a time, in the small cell, 14 runs (71 to 72 atoms): 905 to 3,264 s each on 16 vCPUs (AMD EPYC).", "r²SCAN relaxation, in the main cell, 82 runs: 39 to 597 s each on 8 vCPUs (AMD EPYC, Intel Xeon).", "HSE06 band edges, in the primitive cell (12 atoms): 15 s on 32 vCPUs (AMD EPYC).", "r²SCAN band edges, in the primitive cell, 2 runs (12 atoms): 4 to 33 s each on 32 vCPUs (AMD EPYC).", "HSE06 relaxation, in the main cell, 57 runs: 7 to 27 s each on one H100.", "r²SCAN relaxation, in the large cell, 4 runs: 4 to 11 s each on one H100.", "PBE0 relaxation, in the main cell, 4 runs: 5 to 18 s each on one H100.", "PBE0 band edges, in the primitive cell (12 atoms): 13 s on 32 vCPUs (AMD EPYC)."]}